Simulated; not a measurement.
{"formula": "MgFe2O2(BO3)", "space_group": "Pbam", "property": "Bader charges", "method": {"name": "r²SCAN+U (U = 2.5 eV on Fe), with Bader's analysis of the density", "program": "our DFT code", "known_error": "In our tests on over 100 crystals, our DFT code's and VASP's mean charges of an element differed by 0.01 e in the median, and by about 0.3 e at most, in perchlorates, where our DFT code's match a calculation with all the electrons."}, "notes": ["Sites are numbered by element in the order of the structure's list, and are given only where an element's atoms differ by 0.05 e or more.", "A Bader charge is not an oxidation state: in a salt it's usually smaller, and in an alloy it also counts how the atoms share the space.", "Our own script averages the atoms' charges, and gives any maximum of the density on a bond between two like atoms of a non-metal or metalloid to those atoms.", "The remaining notes are on the crystal's structure and ground state.", "In our tests on oxides, the gap in r²SCAN with a U missed measured ones by 0.5 eV on average, and was about as often too wide as too narrow.", "r²SCAN+U can choose the wrong magnetic order, or give one to a crystal that really has none."], "caution": "The crystal's structure or ground state is in some doubt; see the notes after the results.", "values": {"mean_charges_e": {"Mg": 1.76, "Fe": 1.7, "B": 2.41, "O": -1.51}, "charges_of_unlike_sites_e": {"Fe1": 1.47, "Fe2": 1.52, "Fe3": 1.9, "O1": -1.4, "O2": -1.4, "O3": -1.63, "O4": -1.61, "O5": -1.54}, "mean_basin_volumes_Å3": {"Mg": 4.6, "Fe": 8.4, "B": 1.6, "O": 13.0}}, "structure": {"cell": {"a": 9.336, "b": 12.322, "c": 3.058}, "sites": [["Mg", "4g", 0.0013, 0.2769, 0], ["Fe", "2a", 0, 0, 0], ["Fe", "2d", 0, 0.5, 0.5], ["Fe", "4h", 0.2435, 0.8886, 0.5], ["B", "4h", 0.2327, 0.1427, 0.5], ["O", "4g", 0.1101, 0.8596, 0], ["O", "4g", 0.1149, 0.4203, 0], ["O", "4h", 0.1198, 0.6479, 0.5], ["O", "4h", 0.1523, 0.2373, 0.5], ["O", "4h", 0.1618, 0.0449, 0.5]], "relaxed_in": "r²SCAN+U (U = 2.5 eV on Fe)", "starting_structure": "a calculated one from the Materials Project"}, "ground_state": {"method": "r²SCAN+U", "program": "our DFT code", "energy_above_hull_meV_per_atom": 0, "magnetic_order": "antiferromagnetic"}, "notes_on_the_results": {"notes": ["The remaining notes are on the crystal's structure and ground state.", "In its magnetic order, a distortion shifts atoms by up to 0.02 Å, which is averaged out in the structure that is given."]}, "run_times": {"this_property": ["Our DFT code, r²SCAN+U single point with Bader charges (72 atoms, 72 k-points, spin-polarised): 8.2 min on 16 vCPUs (AMD EPYC)."]}}